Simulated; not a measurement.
{"formula": "Ti2InN", "space_group": "P6_3/mmc", "property": "surface energy and work function", "of": {"face": "(1 0 -1 1)", "termination": "half a plane of N, with In at 0.22 Å beneath it as cut"}, "method": {"name": "r²SCAN on a slab", "program": "dft", "known_error": "In our r²SCAN tests, work functions were 0.2 eV too low on average and up to 0.7 (37 faces of 16 crystals), and five elements' mean surface energies within 21% of measurement; compounds' are untested."}, "notes": ["The surface stress is rough: in our test on one face of a metal, it went from 0.8 to 1.9 N/m with the mesh and the thickness.", "The cut leaves half of one plane on each side, and a face that ends in a whole plane can have very different values.", "The cut breaks 25.1 Ti–Ti (2.85 to 3.07 Å), 11.4 Ti–N (2.09 Å), 9.1 In–In (3.07 Å) and 9.1 Ti–In (2.97 Å) bonds per nm², for the two new faces together.", "The slab is bare and stoichiometric. A learned potential (PET-OMat) chose its cut and starting positions, from which r²SCAN relaxed it. A reconstruction may have been missed, and no other thickness was tried."], "values": {"surface_energy_J_per_m2": 1.66, "work_function_eV": 4.02, "tensile_surface_stress_averaged_over_directions_N_per_m": 1.1, "outer_atoms_move_out_from_slab_middle_A": {"N": -0.26}}, "structure": {"cell": {"a": 3.072, "c": 14.001}, "sites": [["Ti", "4f", "1/3", "2/3", 0.5795], ["In", "2c", "1/3", "2/3", 0.25], ["N", "2a", 0, 0, 0]], "relaxed_in": "r²SCAN", "starting_structure": "a calculated one from the Materials Project", "slab": {"atoms": 64, "thickness_A": 10.5, "surface_cell": {"a": 6.14, "b": 14.33, "gamma": 83.8}}}, "ground_state": {"method": "r²SCAN", "program": "dft", "energy_above_hull_meV_per_atom": 0, "magnetic_order": "none"}, "notes_on_the_results": {"notes": ["Another cut of this face gives 1.71 J/m², as the mean of its two sides."]}, "run_times": {"this_property": ["The learned potential PET-OMat, first guess at the structure, which DFT may not use (8 atoms): 10 s on 4 vCPUs (AMD EPYC).", "The learned potential PET-OMat, screening and relaxations of candidate slabs, 3 runs (at most 112 atoms): from 47 s (1 face) to 3.3 min (13 faces) on 16 vCPUs (AMD EPYC), summing to 5.0 min.", "r²SCAN relaxation in a fixed cell (8 atoms, 144 k-points, cell with vacuum, 5 steps): 45 s on 4 vCPUs (AMD EPYC).", "r²SCAN relaxation in a fixed cell, 5 runs (cell with vacuum): from 1.9 min (16 atoms, 84 k-points, 5 steps) to 15 min (64 atoms, 18 k-points, 6 steps) on 16 vCPUs, summing to 41 min.", "r²SCAN single point, 4 runs (8 atoms): from 16 s (1,620 k-points) to 2.6 min (1,800 k-points) on 4 vCPUs (Intel Xeon), summing to 4.9 min.", "r²SCAN single point, 8 runs: from 10 s (16 atoms, 990 k-points) to 6.1 min (64 atoms, 36 k-points, cell with vacuum) on 16 vCPUs, summing to 14 min.", "Together these used 16 vCPU-hours.", "These runs were for 6 cuts of its faces together."]}}